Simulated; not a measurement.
{"formula": "ZrPd3Zn2", "space_group": "P4/mmm", "property": "relaxed structure and formation energy", "method": {"name": "r²SCAN", "program": "dft", "known_error": "On alloys and other crystals with few anions or none in our tests, it missed measured formation enthalpies by 0.05 eV per atom and volumes by 1.5% on average. Its competing phases and elements may have used any of our builds. Put on one zero, their energies agreed within 0.13 meV per atom in nine of ten, but about one magnetic run in fifty ended in another state."}, "notes": ["A learned potential took the relaxation's first steps, and DFT finished it. No distortion of lower symmetry was looked for, except any that an order of spins or orbitals brings, so the crystal may be unstable against one.", "The hull is built from a list of measured and predicted phases of these elements, in the same method. Most of those were relaxed by a learned potential and then loosely by DFT, which in a few left the potential's cell as it was.", "In our tests the cohesive energies of 22 transition metals missed by 0.4 eV per atom on average, and a compound carries its elements' errors in proportion.", "The states at the Fermi level are averaged over about 0.1 eV.", "A label such as Pd1 counts that element's sites, in the structure's order.", "The formation energy is relative to ω-Zr (lower in r²SCAN than its usual form), fcc Pd (ferromagnetic in r²SCAN, unlike the real metal; the moments lower that metal by about 10 meV per Pd atom) and hcp Zn.", "Our list of phases has no other structure of this formula, so none was compared."], "caution": "Some of these results are doubtful; see the notes after them.", "structure": {"cell": {"a": 2.998, "c": 10.225}, "sites": [["Zr", "1a", 0, 0, 0], ["Pd", "1d", 0.5, 0.5, 0.5], ["Pd", "2h", 0.5, 0.5, 0.195], ["Zn", "2g", 0, 0, 0.3464]], "relaxed_in": "r²SCAN", "before_relaxation": {"source": "a calculated one from the Alexandria database", "space_group": "P4/mmm", "cell": {"a": 3.027, "c": 10.337}, "sites": [["Zr", "1a", 0, 0, 0], ["Pd", "1d", 0.5, 0.5, 0.5], ["Pd", "2h", 0.5, 0.5, 0.1929], ["Zn", "2g", 0, 0, 0.3456]]}}, "values": {"formation_energy_eV_per_atom": -0.608, "energy_above_hull_meV_per_atom": 58, "cohesive_energy_eV_per_atom": 4.1, "band_gap_eV": 0.0, "states_at_fermi_level_per_eV_per_atom": 0.38, "unenhanced_sommerfeld_coefficient_mJ_per_K2_per_mol_of_atoms": 0.9, "density_g_per_cm3": 9.78, "volume_Å3_per_atom": 15.32, "magnetic_order": "antiferromagnetic", "kind_of_order_is_decided_in_this_method": false, "net_moment_μB_per_formula_unit": 0.0, "dimensions_of_bonding": 3, "is_polar": false, "nearest_neighbours_Å": {"Pd–Zn": 2.63, "Zr–Pd": 2.91}, "neighbours": {"Zr": "8 Pd at 2.91 Å and 4 Zr at 3.00 Å [cuboctahedron]", "Pd1": "8 Zn at 2.64 Å and 4 Pd at 3.00 Å", "Pd2": "4 Zn at 2.63 Å, 4 Zr at 2.91 Å and 4 Pd at 3.00 Å", "Zn": "8 Pd (4 at 2.63 and 4 at 2.64 Å) and 4 Zn at 3.00 Å"}, "shortest_distances_of_other_pairs_Å": {"Zr–Zn": 3.54}, "lowest_mixture_of_other_formulas": [{"formula": "ZrPd2Zn", "space_group": "Pmmn", "share_of_atoms": 0.667, "formation_energy_eV_per_atom": -0.7, "structure_is_from": "OQMD"}, {"formula": "PdZn", "space_group": "P4/mmm", "share_of_atoms": 0.333, "formation_energy_eV_per_atom": -0.596, "structure_is_from": "the Materials Project"}], "energy_above_that_mixture_meV_per_atom": 58}, "notes_on_the_results": {"notes": ["The magnetic order is undecided, since the lowest states are too close to rank with confidence. DFT often gives a metal weak moments that the real one lacks, so this one's may not be real."]}, "run_times": {"relaxation_and_ground_state": ["The learned potential PET-MAD, first guess at the structure, which DFT may not use (6 atoms): 11 s on 4 vCPUs (AMD EPYC).", "r²SCAN single point, 12 runs: from 6 s (6 atoms, 128 k-points, spin-polarised) to 38 s (12 atoms, 216 k-points, spin-polarised, light settings) on 4 vCPUs, summing to 3.3 min.", "r²SCAN single point (12 atoms, 576 k-points, spin-polarised): 20 s on 16 vCPUs (Intel Xeon).", "r²SCAN relaxation (6 atoms, 392 k-points, spin-polarised, 7 steps): 9 s on 16 vCPUs (AMD EPYC).", "r²SCAN single point with band energies (12 atoms, 576 k-points, bands at 147 k-points, spin-polarised): 49 s on 16 vCPUs (Intel Xeon).", "Together these used 35 vCPU-minutes."]}}